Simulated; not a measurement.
{"material": "amorphous SiO₂/largely crystalline HfO₂ with an oxide layer of 50% Mg and 50% Sr", "family": "dipole layers between amorphous silica and largely crystalline hafnia", "design": {"dopant": "Mg", "codopant": "Sr", "share": 50}, "added_cations_1e14_per_cm2": {"Mg": 3.63, "Sr": 3.63}, "method": "Learned potentials made this structure. NEP89 quenched the two films, and PET-MAD relaxed them, and then, with every mass set to 25 u, melted the middle of the stack at 5000 K, held it at 3200 K for 4.5 ps, cooled it to 1400 K in 9 ps and then to 100 K, and relaxed it. r²SCAN at 500 eV (PAW, Γ point, dipole correction) then relaxed it for up to 12 steps, towards 0.12 eV/Å. Atoms tagged 0 stayed where the potentials put them, and those tagged 2 moved as one body. The undoped stacks' and crystalline oxides' values were calculated beforehand in the DFT code, with the same PAW files. A threshold shift is the vacuum step of a blank, which is the same stack with a layer of HfO₂, less this stack's.", "check_against_measurements": "This method missed its check: for six elements, differences between mean shifts were 0.32 V off, where 0.25 was allowed and predicting no change gives 0.44. That supports a large change's direction, and not its size. The other quantities are unchecked. Measured with Sr alone, in other stacks: the most negative of five caps of unknown dose (Kirsch et al., Applied Physics Letters, 2008), whose shifts were 0.25 to 0.6 V in size (Sivasubramani et al., VLSI Symposium 2007).", "limits": "There is no silicon channel, gate metal or fixed charge, and the layer was put at the interface by hand. The potentials have no explicit long-range electrostatics. PET-MAD's energies favour large dipoles more than r²SCAN's do, so it probably exaggerates differences between layers. The slab's free faces can set its gap. The melt's height is fixed by an assumed volume for each oxide, which the added thickness mostly repeats.", "note": "This is one small glass. Its step scatters from glass to glass by 0.6 to 1.2 V, depending on the layer, so only the mean of many is a prediction. A state's shares are as the DFT code divides it among the atoms, and another division would give other shares.", "zero_of_the_shifts": "The blank only adds HfO₂ to HfO₂, which should shift nothing, yet its vacuum step lies 0.26 ± 0.05 V from that of the stack with no layer, for an unknown cause. So the zero of these shifts is unsure by about that much, and those from the blank were mostly more negative than the measured ones.", "threshold_shift_of_all_cells_V": {"mean": -0.717, "standard_error": 0.08, "cells": 128, "mean_from_the_stack_with_no_layer": -0.452}, "r2SCAN": {"vacuum_step_hafnia_less_silica_eV": -0.253, "slab_gap_eV": 4.223, "highest_filled_state_shares": {"Si": 0.0, "O": 0.94, "Hf": 0.04, "Mg": 0.0, "Sr": 0.02}, "lowest_empty_state_shares": {"Si": 0.21, "O": 0.7, "Hf": 0.01, "Mg": 0.04, "Sr": 0.04}, "threshold_shift_V": -1.66, "largest_force_left_eV_per_angstrom": 0.103, "dopants": {"Mg": {"effective_coordination_number": 3.98, "oxygen_bond_angstrom": 2.02, "share_of_its_oxygens_on_Si": 0.5, "share_of_its_oxygens_on_Hf": 0.56}, "Sr": {"effective_coordination_number": 5.03, "oxygen_bond_angstrom": 2.515, "share_of_its_oxygens_on_Si": 0.47, "share_of_its_oxygens_on_Hf": 0.58}}, "Si_O_Si_bridges": 44, "oxygens_on_one_Si": 8, "O_O_bonds": 0}, "structure_from_the_learned_potentials": {"cell_angstrom": [10.5, 10.5, 29.0], "elements": "Si Si O O O O Si Si O Si Si Si O O Si O O O O O Si Si Si O Si Si O O Si Si O Si O O O O O Si Si O O O O O O O O O O O Si O Si O O O Si O O O Si O O O O O O O O Si Si O O O O O O O O Hf Hf O Hf Hf O O Hf O O Hf Hf O O O Hf O O O O O O O Hf O O Hf Hf Hf Hf O O Hf Hf O O O Hf Hf O O O O O O Hf O O Hf Hf O O O O Hf O O Hf O O O Hf O Hf O Mg Mg Mg Sr O Sr Sr O O O Sr Mg O O O O", "tags": "0101000101110111110101010110000011101111000110111011010110100001100110101222221122222221122112121212111111122221122122211121221212122111112211111111111111111111", "positions_angstrom": [[0.085, 1.847, 6.494], [1.033, 8.146, 9.498], [5.733, 1.923, 9.157], [3.245, 1.405, 12.135], [9.48, 2.924, 5.863], [9.494, 8.159, 6.434], [8.336, 3.964, 6.49], [0.584, 9.283, 12.225], [6.788, 7.422, 6.204], [1.973, 1.466, 13.044], [6.792, 2.032, 10.334], [5.491, 0.046, 12.579], [6.843, 3.628, 5.915], [2.993, 7.114, 11.955], [4.391, 7.864, 11.571], [0.842, 2.556, 12.407], [5.618, 7.146, 12.355], [9.489, 9.699, 12.313], [8.656, 5.58, 6.385], [8.176, 7.527, 13.16], [0.212, 9.227, 6.785], [0.167, 3.832, 11.671], [4.4, 2.756, 8.762], [9.197, 3.986, 12.42], [8.275, 7.118, 6.866], [8.677, 7.119, 9.949], [1.277, 9.105, 10.79], [4.267, 8.167, 5.423], [3.259, 9.254, 6.173], [3.869, 7.798, 8.541], [1.657, 8.867, 6.062], [5.261, 3.991, 6.176], [6.97, 2.172, 14.801], [8.204, 5.767, 10.687], [1.997, 6.201, 14.31], [4.216, 2.88, 5.551], [4.473, 9.419, 12.033], [5.366, 2.155, 14.669], [6.703, 6.698, 13.467], [3.822, 3.382, 10.092], [1.594, 2.156, 5.945], [10.28, 0.24, 6.298], [2.362, 7.375, 8.969], [4.659, 7.847, 9.967], [1.648, 9.311, 15.899], [8.092, 7.309, 8.486], [8.308, 1.712, 9.805], [2.111, 1.754, 14.617], [6.882, 3.516, 11.03], [3.715, 9.208, 7.743], [7.85, 4.596, 11.74], [7.977, 8.385, 10.705], [5.203, 6.975, 6.102], [7.078, 5.168, 13.042], [8.313, 3.641, 8.07], [6.94, 9.752, 12.899], [8.105, 8.87, 12.222], [0.012, 2.103, 8.096], [10.305, 7.148, 9.918], [4.516, 6.73, 7.542], [3.172, 1.799, 6.222], [5.078, 5.465, 5.476], [3.427, 1.845, 7.833], [1.041, 5.209, 11.959], [10.182, 3.581, 10.12], [3.462, 0.288, 5.666], [4.916, 3.97, 7.788], [4.556, 2.118, 16.124], [6.08, 1.175, 11.545], [9.313, 2.744, 8.964], [1.721, 6.487, 12.792], [0.502, 9.185, 8.404], [3.039, 2.43, 19.9], [4.405, 4.245, 21.765], [1.928, 2.49, 23.522], [4.737, 5.995, 23.576], [9.987, 2.488, 23.577], [1.928, 5.992, 23.523], [4.743, 3.301, 13.734], [9.927, 5.964, 17.681], [3.294, 9.492, 22.049], [7.177, 9.494, 23.521], [5.882, 7.741, 23.151], [0.631, 4.237, 23.152], [4.405, 0.743, 21.765], [1.877, 7.743, 21.564], [0.63, 7.738, 23.151], [4.355, 9.426, 16.343], [9.697, 2.787, 15.793], [0.633, 0.738, 23.152], [8.545, 9.491, 22.049], [0.598, 5.977, 19.538], [5.372, 0.953, 18.957], [9.657, 0.739, 21.764], [4.217, 2.396, 18.14], [7.127, 7.738, 21.564], [2.962, 0.715, 17.847], [1.928, 9.49, 23.522], [0.675, 9.321, 19.165], [7.179, 5.994, 23.524], [8.454, 5.984, 19.948], [3.079, 9.584, 19.957], [7.239, 4.418, 19.408], [3.845, 6.001, 16.356], [8.414, 4.352, 17.807], [1.801, 7.63, 19.413], [1.608, 4.157, 19.424], [3.294, 5.994, 22.05], [5.88, 0.741, 23.152], [4.736, 9.491, 23.576], [7.175, 2.49, 23.521], [4.354, 9.622, 18.303], [0.069, 9.278, 17.06], [9.988, 5.989, 23.574], [1.877, 4.241, 21.566], [8.836, 7.79, 17.856], [8.544, 2.488, 22.05], [8.544, 5.989, 22.049], [4.734, 2.495, 23.577], [8.157, 1.019, 17.619], [0.46, 2.431, 19.505], [3.026, 4.049, 17.925], [9.655, 4.237, 21.765], [8.069, 2.529, 19.846], [3.294, 2.494, 22.049], [7.127, 0.74, 21.565], [0.344, 0.749, 17.569], [5.879, 4.242, 23.153], [9.674, 2.461, 17.685], [7.125, 4.243, 21.566], [5.549, 3.888, 18.472], [1.877, 0.744, 21.564], [9.656, 7.74, 21.762], [7.548, 7.768, 19.369], [9.637, 6.03, 15.728], [3.512, 7.738, 18.259], [7.311, 0.648, 19.326], [3.119, 5.837, 19.894], [4.406, 7.743, 21.763], [9.987, 9.489, 23.576], [1.56, 0.692, 19.376], [0.998, 7.351, 17.42], [4.324, 5.737, 18.178], [6.171, 6.315, 18.852], [4.297, 2.96, 11.873], [2.958, 0.328, 15.774], [2.798, 7.668, 16.162], [7.814, 4.384, 15.409], [8.368, 9.555, 19.991], [9.204, 1.079, 14.372], [6.823, 9.047, 16.003], [9.309, 9.262, 15.445], [1.204, 10.487, 13.044], [0.517, 4.21, 17.65], [2.223, 4.134, 15.55], [9.785, 7.532, 14.56], [5.055, 0.609, 14.023], [0.585, 7.771, 12.901], [6.493, 6.846, 15.002], [6.315, 9.149, 18.466]]}, "structure_after_r2SCAN": {"cell_angstrom": [10.5, 10.5, 29.0], "elements": "Si Si O O O O Si Si O Si Si Si O O Si O O O O O Si Si Si O Si Si O O Si Si O Si O O O O O Si Si O O O O O O O O O O O Si O Si O O O Si O O O Si O O O O O O O O Si Si O O O O O O O O Hf Hf O Hf Hf O O Hf O O Hf Hf O O O Hf O O O O O O O Hf O O Hf Hf Hf Hf O O Hf Hf O O O Hf Hf O O O O O O Hf O O Hf Hf O O O O Hf O O Hf O O O Hf O Hf O Mg Mg Mg Sr O Sr Sr O O O Sr Mg O O O O", "tags": "0101000101110111110101010110000011101111000110111011010110100001100110101222221122222221122112121212111111122221122122211121221212122111112211111111111111111111", "positions_angstrom": [[0.085, 1.847, 6.494], [1.032, 8.138, 9.495], [5.733, 1.923, 9.157], [3.193, 1.374, 11.992], [9.48, 2.924, 5.863], [9.494, 8.159, 6.434], [8.336, 3.964, 6.49], [0.637, 9.205, 12.229], [6.788, 7.422, 6.204], [1.996, 1.398, 13.001], [6.827, 1.975, 10.307], [5.586, -0.036, 12.546], [6.843, 3.628, 5.915], [3.057, 7.059, 11.886], [4.454, 7.817, 11.545], [0.816, 2.492, 12.434], [5.666, 7.106, 12.356], [9.541, 9.59, 12.285], [8.656, 5.58, 6.385], [8.236, 7.421, 13.127], [0.212, 9.227, 6.785], [0.194, 3.79, 11.691], [4.4, 2.756, 8.762], [9.232, 4.002, 12.431], [8.275, 7.118, 6.866], [8.67, 7.089, 9.945], [1.316, 9.073, 10.787], [4.267, 8.167, 5.423], [3.259, 9.254, 6.173], [3.869, 7.798, 8.541], [1.657, 8.867, 6.062], [5.261, 3.991, 6.176], [7.045, 2.146, 14.554], [8.207, 5.721, 10.656], [2.2, 6.171, 14.28], [4.216, 2.88, 5.551], [4.534, 9.367, 12.016], [5.442, 2.134, 14.534], [6.746, 6.62, 13.463], [3.807, 3.411, 10.065], [1.594, 2.156, 5.945], [10.28, 0.24, 6.298], [2.362, 7.375, 8.969], [4.698, 7.831, 9.94], [1.92, 9.173, 15.807], [8.092, 7.309, 8.486], [8.33, 1.661, 9.746], [2.252, 1.657, 14.558], [6.94, 3.442, 11.019], [3.715, 9.208, 7.743], [7.872, 4.554, 11.723], [7.956, 8.343, 10.707], [5.203, 6.975, 6.102], [7.065, 5.093, 13.01], [8.313, 3.641, 8.07], [7.008, 9.672, 12.942], [8.149, 8.782, 12.228], [0.012, 2.103, 8.096], [10.301, 7.14, 9.915], [4.516, 6.73, 7.542], [3.172, 1.799, 6.222], [5.078, 5.465, 5.476], [3.427, 1.845, 7.833], [1.121, 5.136, 11.979], [10.178, 3.554, 10.139], [3.462, 0.288, 5.666], [4.916, 3.97, 7.788], [4.706, 2.097, 16.007], [6.18, 1.041, 11.477], [9.313, 2.744, 8.964], [1.833, 6.422, 12.774], [0.502, 9.185, 8.404], [3.285, 2.288, 19.773], [4.667, 4.093, 21.625], [2.191, 2.338, 23.383], [5.0, 5.843, 23.437], [10.249, 2.336, 23.437], [2.191, 5.841, 23.383], [4.725, 3.283, 13.656], [10.159, 5.806, 17.582], [3.557, 9.34, 21.91], [7.44, 9.342, 23.381], [6.145, 7.589, 23.011], [0.893, 4.085, 23.012], [4.667, 0.591, 21.626], [2.139, 7.591, 21.424], [0.892, 7.587, 23.011], [4.672, 9.384, 16.208], [9.785, 2.638, 15.721], [0.895, 0.586, 23.012], [8.808, 9.339, 21.91], [0.856, 5.833, 19.414], [5.61, 0.819, 18.808], [9.919, 0.588, 21.625], [4.441, 2.27, 18.043], [7.39, 7.587, 21.424], [3.187, 0.59, 17.719], [2.191, 9.338, 23.383], [0.93, 9.166, 19.028], [7.441, 5.842, 23.384], [8.724, 5.834, 19.796], [3.323, 9.428, 19.816], [7.472, 4.281, 19.279], [4.141, 5.838, 16.213], [8.634, 4.212, 17.689], [2.066, 7.483, 19.273], [1.844, 4.013, 19.298], [3.556, 5.842, 21.91], [6.142, 0.589, 23.012], [4.999, 9.339, 23.436], [7.437, 2.338, 23.382], [4.584, 9.495, 18.155], [0.325, 9.139, 16.942], [10.25, 5.837, 23.434], [2.14, 4.09, 21.427], [9.069, 7.664, 17.723], [8.806, 2.336, 21.911], [8.807, 5.837, 21.909], [4.997, 2.343, 23.438], [8.361, 0.805, 17.461], [0.705, 2.287, 19.4], [3.26, 3.938, 17.811], [9.917, 4.085, 21.626], [8.34, 2.366, 19.665], [3.557, 2.342, 21.91], [7.389, 0.589, 21.425], [0.556, 0.609, 17.468], [6.142, 4.091, 23.013], [9.869, 2.309, 17.61], [7.387, 4.091, 21.427], [5.785, 3.745, 18.353], [2.14, 0.592, 21.425], [9.918, 7.588, 21.622], [7.807, 7.621, 19.258], [9.796, 5.885, 15.634], [3.752, 7.598, 18.073], [7.538, 0.482, 19.196], [3.384, 5.719, 19.764], [4.668, 7.591, 21.623], [10.249, 9.337, 23.436], [1.796, 0.545, 19.253], [1.226, 7.188, 17.291], [4.581, 5.6, 18.051], [6.434, 6.159, 18.726], [4.23, 2.941, 11.828], [3.194, 0.212, 15.644], [2.987, 7.457, 16.001], [8.011, 4.262, 15.319], [8.631, 9.409, 19.851], [9.283, 0.959, 14.322], [7.124, 8.906, 16.009], [9.542, 9.136, 15.334], [1.22, 10.427, 13.044], [0.727, 4.047, 17.534], [2.646, 4.013, 15.397], [9.902, 7.388, 14.502], [5.051, 0.611, 13.91], [0.678, 7.684, 12.881], [6.608, 6.769, 15.002], [6.53, 8.993, 18.415]]}, "run_times": ["melt and quench of 2 cells with the learned potential PET-MAD, 64 runs (160 atoms): 1,977 to 6,755 s each on 4 vCPUs (AMD EPYC, Intel Xeon).", "r²SCAN relaxation, 128 runs (160 atoms): 87 to 1,146 s each on 16 vCPUs (AMD EPYC, Intel Xeon).", "HSE06 single point, 4 runs (160 atoms): 406 to 487 s each on 16 vCPUs (AMD EPYC)."]}